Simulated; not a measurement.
{"formula": "Zr2Pt2AlBi", "space_group": "I-42d", "property": "infrared spectrum", "method": {"name": "r²SCAN, from the harmonic vibrations at Γ and the Born charges", "program": "dft", "known_error": "In our tests of r²SCAN on 200 measured infrared and Raman lines of 41 crystals, half of the frequencies were within 1.6% and nine in ten within 7%, soft ones worst, but no intensity was compared with a measurement."}, "notes": ["By symmetry, the optical modes are 2A1 + 4B1, seen in Raman spectra alone; 4B2 + 10E, seen in both Raman and infrared spectra; and 3A2, seen in neither.", "Only a few kinds of bond are examined in naming a mode's motion, so it may also stretch others.", "The lines are at their harmonic, transverse frequencies. Stability away from Γ wasn't calculated. Intensities are areas, averaged over directions and for a mole of the formula as it's written. A relative one has the largest as 100, and is null where symmetry forbids the line. Brackets give the direction of the field that is absorbed. Only the main shares of the kinetic energy are given.", "The values leave out spin–orbit coupling.", "The remaining notes are on the crystal's structure and ground state.", "In an intermetallic compound, boride, carbide or silicide of a transition metal, the gap in r²SCAN can be too wide as well as too narrow.", "With spin–orbit coupling a gap in r²SCAN is usually too narrow, so it needn't be nearer the real one than the gap without."], "caution": "Some of these results are doubtful; see the notes after them.", "values": {"infrared_active_lines": 14, "strongest_line_cm-1": 171, "its_intensity_km_per_mol": 334, "total_intensity_km_per_mol": 1174, "highest_polar_longitudinal_frequency_cm-1": 293, "lines": [{"frequency_cm-1": 82, "symmetry": "E (⊥ c)", "relative_intensity": 1, "raman_active": true, "kinetic_energy": "Bi 55%, Pt 33%"}, {"frequency_cm-1": 85, "symmetry": "B1", "relative_intensity": null, "raman_active": true, "kinetic_energy": "Bi 68%, Pt 20%"}, {"frequency_cm-1": 97, "symmetry": "E (⊥ c)", "relative_intensity": 6, "raman_active": true, "kinetic_energy": "Pt 84%"}, {"frequency_cm-1": 103, "symmetry": "B2 (∥ c)", "relative_intensity": 11, "raman_active": true, "kinetic_energy": "Pt 61%, Bi 38%"}, {"frequency_cm-1": 112, "symmetry": "A2", "relative_intensity": null, "raman_active": false, "kinetic_energy": "Pt 98%"}, {"frequency_cm-1": 114, "symmetry": "E (⊥ c)", "relative_intensity": 0, "raman_active": true, "kinetic_energy": "Pt 58%, Bi 21%, Zr 20%", "motion": "stretches Pt–Bi"}, {"frequency_cm-1": 115, "symmetry": "A1", "relative_intensity": null, "raman_active": true, "kinetic_energy": "Pt 95%"}, {"frequency_cm-1": 117, "symmetry": "E (⊥ c)", "relative_intensity": 0, "raman_active": true, "kinetic_energy": "Bi 53%, Zr 28%, Pt 16%", "motion": "stretches Pt–Bi"}, {"frequency_cm-1": 132, "symmetry": "A2", "relative_intensity": null, "raman_active": false, "kinetic_energy": "Pt 90%"}, {"frequency_cm-1": 141, "symmetry": "B1", "relative_intensity": null, "raman_active": true, "kinetic_energy": "Pt 80%, Bi 16%", "motion": "stretches Pt–Bi"}, {"frequency_cm-1": 144, "symmetry": "B2 (∥ c)", "relative_intensity": 1, "raman_active": true, "kinetic_energy": "Pt 53%, Bi 36%", "motion": "stretches Pt–Bi"}, {"frequency_cm-1": 153, "symmetry": "E (⊥ c)", "relative_intensity": 7, "raman_active": true, "kinetic_energy": "Zr 77%, Al 15%"}, {"frequency_cm-1": 171, "symmetry": "E (⊥ c)", "relative_intensity": 100, "raman_active": true, "kinetic_energy": "Zr 48%, Pt 33%"}, {"frequency_cm-1": 178, "symmetry": "B1", "relative_intensity": null, "raman_active": true, "kinetic_energy": "Zr 70%, Al 15%"}, {"frequency_cm-1": 190, "symmetry": "B2 (∥ c)", "relative_intensity": 87, "raman_active": true, "kinetic_energy": "Zr 58%, Pt 37%"}, {"frequency_cm-1": 196, "symmetry": "A1", "relative_intensity": null, "raman_active": true, "kinetic_energy": "Zr 95%"}, {"frequency_cm-1": 199, "symmetry": "A2", "relative_intensity": null, "raman_active": false, "kinetic_energy": "Zr 88%"}, {"frequency_cm-1": 206, "symmetry": "E (⊥ c)", "relative_intensity": 44, "raman_active": true, "kinetic_energy": "Zr 78%"}, {"frequency_cm-1": 215, "symmetry": "E (⊥ c)", "relative_intensity": 23, "raman_active": true, "kinetic_energy": "Zr 75%"}, {"frequency_cm-1": 272, "symmetry": "E (⊥ c)", "relative_intensity": 23, "raman_active": true, "kinetic_energy": "Al 86%"}, {"frequency_cm-1": 279, "symmetry": "B2 (∥ c)", "relative_intensity": 11, "raman_active": true, "kinetic_energy": "Al 91%"}, {"frequency_cm-1": 290, "symmetry": "E (⊥ c)", "relative_intensity": 38, "raman_active": true, "kinetic_energy": "Al 75%, Zr 23%"}, {"frequency_cm-1": 301, "symmetry": "B1", "relative_intensity": null, "raman_active": true, "kinetic_energy": "Al 83%, Zr 16%"}]}, "structure": {"cell": {"a": 6.366, "c": 12.704}, "sites": [["Zr", "8c", 0, 0, 0.2454], ["Pt", "8d", 0.2289, 0.25, 0.125], ["Al", "4a", 0, 0, 0], ["Bi", "4b", 0, 0, 0.5]], "relaxed_in": "r²SCAN", "starting_structure": "a calculated one from the Open Quantum Materials Database"}, "ground_state": {"method": "r²SCAN", "program": "dft", "energy_above_hull_meV_per_atom": 0, "magnetic_order": "none"}, "notes_on_the_results": {"notes": ["The second strongest line, at 190 cm⁻¹, is 87% as strong as the strongest, so a small error could make them change places.", "The Born charges, as means over directions and each element's atoms, are 2.51 for Zr, −3.80 for Pt, 1.66 for Al and 0.91 for Bi. A line's dipole needn't follow from the mean Born charges, since their principal values run from 1.95 to 3.08 for Zr."]}, "run_times": {"this_property": ["r²SCAN DFPT Γ-point phonons, permittivity and Born charges with their ground state (12 atoms, 5×5×5 k-mesh, further k-points of its own for the field's response): 93 s on 16 vCPUs (AMD EPYC)."]}}